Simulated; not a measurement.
{"formula": "CoIn3", "space_group": "P4_2/mnm", "property": "core-level shift in X-ray photoemission", "of": {"line": "Co 2p", "reference": "CoTe₂, in space group 164"}, "method": {"name": "r²SCAN without spin–orbit coupling, with a core electron lifted to the Fermi level on one atom in a supercell of 32 atoms, and the valence electrons relaxed (ΔSCF). Our own script subtracts the reference crystal's result", "program": "VASP 6.6.1", "known_error": "In our tests on 43 lines of metals it missed the measured shifts by 0.3 eV on average, and Pd's and Pt's in intermetallics were about 0.6 too high."}, "notes": ["A positive shift is a higher binding energy than the reference's. The initial-state part is from the level's depth in the ground state, and the screening part is positive where the hole is screened less well than in the reference. Satellites, vibrations and surfaces are left out.", "The level's depth is from the crystal's own cell, and the screening part from two runs of the supercell with the same settings, with the hole and without. There the hole's atom is a species of its own, and the others may have softer PAW files.", "The reference was calculated at its structure as relaxed in r²SCAN+rVV10."], "caution": "The crystal's structure or ground state is in some doubt; see the notes after the results.", "structure": {"cell": {"a": 6.808, "c": 7.074}, "sites": [["Co", "4f", 0.1529, 0.1529, 0], ["In", "4c", 0, 0.5, 0], ["In", "8j", 0.3458, 0.3458, 0.2581]], "relaxed_in": "r²SCAN", "starting_structure": "a measured one from the Crystallography Open Database"}, "values": {"binding_energy_from_the_fermi_level_eV": 777.93, "binding_energy_shift_eV": -0.13, "initial_state_part_eV": 0.02, "screening_part_eV": -0.15, "counted_from": "the Fermi level", "reference_counted_from": "the Fermi level"}, "ground_state": {"method": "r²SCAN", "program": "our DFT code", "energy_above_hull_meV_per_atom": 0, "magnetic_order": "none"}, "notes_on_the_results": {"notes": ["The remaining notes are on the crystal's structure and ground state.", "Learned potentials relaxed some other structures of this formula and put them higher, and DFT didn't calculate them, so one may still be lower."]}, "run_times": {"this_property": ["VASP, r²SCAN ground state with its core levels, 2 runs: 1.9 min (3 atoms, 3,600 k-points) and 12 min (16 atoms, 250 k-points) on 16 vCPUs (AMD EPYC).", "VASP, r²SCAN ΔSCF core-level binding energy from a ground state and a core-hole run, 2 runs: 13 min (32 atoms, 75 k-points) and 18 min (54 atoms, 25 k-points) on 16 vCPUs (AMD EPYC).", "Together these used 12 vCPU-hours.", "Its runs, timed or not, include those on its reference."]}}